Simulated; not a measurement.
{"formula": "PdSeS", "space_group": "P2_12_12_1", "property": "Bader charges", "method": {"name": "r²SCAN+rVV10, with Bader's analysis of the density", "program": "our DFT code", "known_error": "In our tests on over 100 crystals, our DFT code's and VASP's mean charges of an element differed by 0.01 e in the median, and by about 0.3 e at most, in perchlorates, where our DFT code's match a calculation with all the electrons."}, "notes": ["A Bader charge is not an oxidation state: in a salt it's usually smaller, and in an alloy it also counts how the atoms share the space.", "Our own script averages the atoms' charges, and gives any maximum of the density on a bond between two like atoms of a non-metal or metalloid to those atoms."], "caution": "The crystal's structure or ground state is in some doubt; see the notes after the results.", "values": {"mean_charges_e": {"Pd": 0.29, "Se": 0.04, "S": -0.33}, "mean_basin_volumes_Å3": {"Pd": 18.3, "Se": 22.5, "S": 20.8}}, "structure": {"cell": {"a": 5.621, "b": 5.73, "c": 7.647}, "sites": [["Pd", "4a", 0.0207, 0.0075, 0.4997], ["Se", "4a", 0.1239, 0.6139, 0.4061], ["S", "4a", 0.0933, 0.8838, 0.9177]], "relaxed_in": "r²SCAN+rVV10", "starting_structure": "a calculated one from the Materials Project"}, "ground_state": {"method": "r²SCAN+rVV10", "program": "our DFT code", "energy_above_hull_meV_per_atom": 14, "magnetic_order": "none"}, "notes_on_the_results": {"notes": ["The remaining notes are on the crystal's structure and ground state.", "In r²SCAN+rVV10, a gap as narrow as this crystal's is often half the real one, or less."]}, "run_times": {"this_property": ["Our DFT code, r²SCAN+rVV10 single point with Bader charges (12 atoms, 150 k-points): 40 s on 4 vCPUs (AMD EPYC)."]}}